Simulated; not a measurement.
{"formula": "Rb3TlIn2O6", "space_group": "C2/m", "property": "spin–orbit splittings at the band edges", "method": {"name": "r²SCAN with spin–orbit coupling", "program": "dft", "known_error": "In our tests on 11 semiconductors with no atom heavier than tellurium, r²SCAN's split-off energies were typically 5% under the measured ones (in Carrier and Wei, arXiv:cond-mat/0403409), while its gaps are usually too narrow, and its spin splittings have had only one test against measurement (Sakano et al., arXiv:1205.3005)."}, "notes": ["The bands, and so the gap, were made self-consistent with spin–orbit coupling, with no atom moved.", "The crystal has an inversion, which with time reversal keeps every level twofold, so no band's spins are split.", "Coordinates of k are in the reciprocal axes of the conventional cell.", "The remaining notes are on the crystal's structure and ground state.", "The gap of an oxide of Zn, Cd, In or tetravalent Sn in r²SCAN is often half the real one."], "structure": {"cell": {"a": 5.872, "b": 10.173, "c": 6.693, "beta": 107}, "sites": [["Rb", "2a", 0, 0, 0], ["Rb", "4g", 0, 0.3351, 0], ["Tl", "2d", 0, 0.5, 0.5], ["In", "4h", 0, 0.1668, 0.5], ["O", "4i", 0.214, 0, 0.6774], ["O", "8j", 0.2322, 0.3272, 0.6783]], "relaxed_in": "r²SCAN", "starting_structure": "a calculated one from the Alexandria database"}, "values": {"r²SCAN_gap_without_the_coupling_eV": 2.03, "r²SCAN_gap_with_the_coupling_eV": 2.03, "valence_top_at": "near k = (0.35, 0.98, −0.06)", "conduction_bottom_at": "Γ", "valence_spin_splitting_meV": 0, "valence_spin_splitting_coefficient_α_eV_Å": 0, "conduction_spin_splitting_meV": 0, "conduction_spin_splitting_coefficient_α_eV_Å": 0}, "ground_state": {"method": "r²SCAN", "program": "dft", "energy_above_hull_meV_per_atom": 2, "magnetic_order": "none"}, "notes_on_the_results": {"notes": ["Without the coupling, neither edge is a threefold level that lies clear of the other bands, so no split-off energy is given."]}, "run_times": {"this_property": ["r²SCAN+SOC single point with band energies (12 atoms, 48 k-points, with a search for the band edges over many further k-points): 8 s on 16 vCPUs (AMD EPYC)."]}}